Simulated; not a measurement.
{"formula": "MnFeS3", "space_group": "P2_1/m", "property": "band gap and magnetic moments under pressure", "method": {"name": "r²SCAN, from cells of slightly less and more volume with the shape and atoms relaxed, at 0 K", "program": "dft", "known_error": "In our tests of r²SCAN on nine mostly stiff crystals without moments, the gap's dE/d ln V was on average 1.0 eV from the measured one and its dE/dP 7 meV per GPa, though a soft crystal's error per GPa can be many times that, and those tests say nothing of a magnet's slopes."}, "notes": ["The remaining notes are on the crystal's structure and ground state.", "r²SCAN's large moments can open a gap in a chalcogenide or pnictide of Fe, Co or Ni that is really a metal, as FeSe is, though a real gap may also be over twice as wide.", "r²SCAN can choose the wrong magnetic order, or give one to a crystal that really has none."], "caution": "Some of these results are doubtful; see the notes after them.", "structure": {"cell": {"a": 6.081, "b": 3.4, "c": 8.438, "beta": 100.87}, "sites": [["Mn", "2e", 0.1247, 0.25, 0.1644], ["Fe", "2e", 0.3006, 0.25, 0.5203], ["S", "2e", 0.5097, 0.25, 0.318], ["S", "2e", 0.7714, 0.25, -0.0009], ["S", "2e", 0.9642, 0.25, 0.6559]], "relaxed_in": "r²SCAN", "starting_structure": "a calculated one from the Alexandria database"}, "values": {"gap_slope_with_pressure_meV_per_GPa": 3.9, "gap_slope_with_log_volume_eV": -0.22, "least_direct_gap_slope_with_log_volume_eV": -0.48, "log_moment_slope_with_log_volume": 0.66, "hydrostatic_bulk_modulus_GPa": 55.5}, "ground_state": {"method": "r²SCAN", "program": "dft", "energy_above_hull_meV_per_atom": 122, "band_gap_eV": 0.1, "magnetic_order": "antiferromagnetic"}, "notes_on_the_results": {"notes": ["With 1% less and more volume (steps of 0.01 in ln V), and the shape and atoms relaxed, in the same magnetic order, the pressure changes by +0.57 and −0.54 GPa, which is a bulk modulus of 55.5 GPa. Each 1% of volume changes a by 0.40%, b by 0.28% and c by 0.36%, and the angles too.", "The r²SCAN gap changes by +2 meV when squeezed and by −2 meV when stretched, so dE/d ln V is −0.22 eV and dE/dP is 3.9 meV per GPa.", "The least direct gap changes by +5 meV when squeezed and by −5 meV when stretched, so its dE/d ln V is −0.48 eV and its dE/dP is 8.7 meV per GPa.", "The integral of the spin density's size, which is 1.49 μB per atom, changes by −0.67% when squeezed and by +0.66% when stretched, so d ln m/d ln V is 0.66.", "A slope of under 1 eV in the volume is within the method's error, so even its sign is unsure."]}, "run_times": {"this_property": ["r²SCAN relaxation in a fixed cell, 7 runs (20 atoms, 120 k-points, spin-polarised): from 15 s (1 step) to 40 s (3 steps) on 16 vCPUs, summing to 3.0 min.", "r²SCAN single point with band energies, 3 runs (20 atoms, 120 k-points, bands at 140 k-points, spin-polarised): 24 to 48 s each on 16 vCPUs, summing to 1.7 min.", "Together these used 76 vCPU-minutes."]}}